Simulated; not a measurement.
{"formula": "BiCdS2Br", "space_group": "C2/m", "property": "point defect", "of": {"defect": "Cd vacancy", "site": ["Cd", "2a", 0, 0, 0]}, "method": {"name": "r²SCAN supercell at one k-point, searched from several starting structures in PBEsol, corrected for its size, and set against HSE06's band edges", "program": "VASP 6.6.1, with our DFT code for the band edges and the permittivity, and pydefect 0.10.1 for the correction"}, "notes": ["At a charge of 0 or above, the vacancy's holes can bond the anions around it in many ways. So further starting structures brought those anions together, or moved one towards the empty site. The most promising new structures, if any, were also relaxed in r²SCAN, and count where it finds them clearly lower. A still lower one isn't ruled out.", "The remaining notes are on the crystal's structure and ground state.", "Without spin–orbit coupling, the gap in r²SCAN of a compound of Pb, Bi or Po can be far wider than the real one, as it is in PbTe and Bi₂Te₃.", "With spin–orbit coupling a gap in r²SCAN is usually too narrow, so it needn't be nearer the real one than the gap without."], "caution": "Some of these results are doubtful; see the notes after them.", "values": {"host_band_gap_eV": 2.58, "stable_charges": [4, 2, -2], "further_charges_may_be_stable": true, "transition_levels": [{"charges": "+4/+2", "above_valence_band_eV": 0.51, "below_conduction_band_eV": 2.07}, {"charges": "+2/-2", "above_valence_band_eV": 0.93, "below_conduction_band_eV": 1.65}], "formation_energy_with_fermi_level_at_valence_band_top_eV": {"+4": -1.15, "+2": -0.13, "0": 1.76, "-2": 3.59}, "formation_energy_with_fermi_level_in_mid_gap_eV": 1.01, "growth_for_these_energies": {"favours_the_defect": "most", "chemical_potentials_from_elements_at_0_K_eV": {"Cd": -1.23}, "in_equilibrium_with": ["Br₂ gas at 1000 K and 1 bar", "solid CdS from the Materials Project", "solid Bi₂S₃ from the Materials Project"]}, "opposite_growth": {"chemical_potentials_from_elements_at_0_K_eV": {"Cd": -0.84}, "in_equilibrium_with": ["elemental Bi", "solid CdS from the Materials Project", "solid CdBr₂ from the Materials Project"], "adds_to_formation_energy_eV": 0.38}}, "structure": {"cell": {"a": 13.073, "b": 4.03, "c": 9.656, "beta": 91.58}, "sites": [["Bi", "4i", 0.283, 0, 0.1941], ["Cd", "2a", 0, 0, 0], ["Cd", "2c", 0, 0, 0.5], ["S", "4i", 0.0812, 0, 0.7564], ["S", "4i", 0.3563, 0, 0.9464], ["Br", "4i", 0.3625, 0, 0.57]], "relaxed_in": "r²SCAN", "starting_structure": "a measured one from the Crystallography Open Database"}, "ground_state": {"method": "r²SCAN", "program": "our DFT code", "energy_above_hull_meV_per_atom": 0, "magnetic_order": "none"}, "notes_on_the_results": {"notes": ["Charges from +4 to −2 were calculated, in a supercell of 50 atoms whose images lie 9.7 Å apart. There, at one mean-value k-point, away from Γ, VASP relaxed 40 defect structures with PBEsol, and then, with r²SCAN, the best at each charge that the defect held. A relaxation stops, often at its first step in the second functional, once it is predicted to gain under 4 meV more in the first or 8 meV in the second, and that gain is counted. One that runs out of steps may have up to 50 meV left. The size correction (after Kumagai and Oba) uses a static permittivity of 15 to 53 by axis. Of two sites it is on the one that is lowest at a charge of −2, by 0.10 eV in PBEsol. Its other charges were started only there, and on another site its levels may differ.", "Aligned by the mean electrostatic potential, HSE06's valence-band top lies 0.36 eV below r²SCAN's, and its conduction-band bottom 0.09 eV above r²SCAN's, whose gap is 2.13 eV with the supercell's settings. These values leave out spin–orbit coupling, which narrows the ground state's gap by 0.43 eV. Unless it is said below, a deep level stays put while those edges move, so its depth changes by that edge's shift.", "The level (+4/+2) takes more than one electron at once, and there the charge +3 lies at most 0.51 eV higher (which is what a free hole adds to the charge of +2), so the size of any negative U isn't known. The level (+2/−2) takes more than one electron at once (negative U), and there the charge +1 lies 1.62 eV higher by a hydrogen-like estimate, 0 lies 0.03 eV higher and −1 lies 0.49 eV higher with its hole self-trapped (and its self-interaction taken out).", "At a charge of −2, its 6 nearest S (at first 2.61 to 2.79 Å away) move about 0.05 Å outwards. At a charge of +2, one S atom nearby moves 2.5 Å, into the empty site, and then has 2 S at 2.05 to 2.12 Å. At a charge of +4, one S atom nearby moves 3.3 Å, into the empty site, and then has 3 S at 2.04 to 2.12 Å.", "At a charge of 0 it or the atoms near it can rearrange, but the best such structure that was found misses being stable by 0.03 eV where it comes nearest: its 6 nearest S (at first 2.61 to 2.79 Å away) move by up to 0.2 Å outwards and 0.6 Å inwards, and two S have formed a bond of 2.09 Å.", "The following capture's numbers are only for information, and aren't settled, since one of its two states is never stable. At a charge of −1 the defect can capture an electron from the conduction-band bottom, which frees 2.14 eV. The atoms then move, by 5.7 amu^½ Å in mass-weighted distance, and give 0.60 eV to phonons, so the emission peaks at 1.54 eV. Of that relaxation, 0.19 eV is the correction for the cell's size, mostly for the ions' polarisation beyond it. The motion and its forces are only those within the cell. By the forces that set off that motion, the phonons' mean energy is 16 meV, and so the Huang–Rhys factor is 38. That makes the band 0.23 eV wide at half its height in the cold, and 0.42 eV at 300 K. The two states' parabolas cross 0.98 eV up, which is the classical barrier to capture without light. Any error in HSE06's gap passes into these energies. This capture is at the level (−1/−2), 0.44 eV above the valence-band top and 2.14 eV below the conduction-band bottom. That isn't among the levels above, since the state at a charge of −1 misses being stable by 0.49 eV where it comes nearest. In that state the hole traps itself. 62% of its orbital is on one S. The S's bond to Cd, of 2.65 Å, lengthens by 0.19 Å, and its 2 bonds to Bi, of 2.66 Å, lengthen by 0.09 Å. The S moves 0.20 Å relative to those neighbours.", "These further numbers aren't settled. A state at a charge of +3 isn't counted, since this method can't put a further, loosely held hole on the same footing as the trapped first one. If it is counted, then by r²SCAN's own states, at +4, +3, +2, +1, 0, −1 and −2, without the trapped one, (+4/+3) lies 0.46 eV above the valence-band top, and (+3/+2) lies 0.56 eV above the valence-band top.", "The charge +3 came out stable among r²SCAN's own states, so the level that skips it may be false.", "With the Fermi level at the valence-band top, the formation energy is 3.15 eV at a charge of −1. By these runs that charge is never stable.", "Br₂ is taken as no richer than at 1000 K and 1 bar, and all else is at 0 K. With the Fermi level less than 0.29 eV above the valence-band top, or less than 0.79 eV below the conduction-band bottom, its energy is below zero, so it would form until it had pushed the Fermi level back.", "At a charge of +4 it has in effect become S on Cd's site beside a vacancy of S. No barrier to that change was calculated, so a plain vacancy may persist, with other levels. Only the nearest neighbours are listed, so longer bonds may be left out. In such a compound of Bi, HSE06's gap may be too wide as well as too narrow, and the levels' depths err with it. The edges' error also passes into the formation energies of charged states, and of those with a shallow or localised carrier."], "on_the_method": {"known_error": "This sort of defect wasn't checked systematically, but donors' levels deeper than 0.1 eV were 0.4 eV from measured ones on average, and anion vacancies' 0.6 eV; formation energies were 0.5 eV off for Schottky and Frenkel pairs, nearly all in halides, and a like calculation of neutral oxygen vacancies was 0.8 eV off."}}, "run_times": {"this_property": ["Our DFT code, r²SCAN single point, 2 runs (10 atoms): 8 s (40 k-points) and 15 s (162 k-points) on 4 vCPUs (AMD EPYC).", "Our DFT code, HSE06 single point with band energies (10 atoms, 48 k-points, bands at 1 k-point): 42 s on 16 vCPUs (AMD EPYC).", "Our DFT code, r²SCAN single point with band energies (10 atoms, 96 k-points, bands at 4 k-points): 19 s on 4 vCPUs (Intel Xeon).", "Our DFT code, r²SCAN DFPT Γ-point phonons, permittivity and Born charges with their ground state (10 atoms, 60 k-points, further k-points of its own for the field's response): 53 s on 16 vCPUs (AMD EPYC).", "pydefect, finite-size charge corrections, 43 runs: 2 to 5 s each on 4 vCPUs, summing to 1.9 min.", "Its runs, timed or not, include those on the perfect crystal, and any on an element, but not those behind its hull of competing phases."]}}